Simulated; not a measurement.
{"formula": "La2AtBr5", "space_group": "Pm", "property": "relaxed structure and formation energy", "method": {"name": "r²SCAN+rVV10", "program": "our DFT code", "known_error": "On compounds with a large volume per atom in our tests, it missed measured formation enthalpies by 0.06 eV per atom and volumes by 1.7% on average."}, "notes": ["A learned potential took the relaxation's first steps, and DFT finished it. No distortion of lower symmetry was looked for, except any that an order of spins or orbitals brings, so the crystal may be unstable against one.", "The values with spin–orbit coupling rest on a further run, with no atom moved. All the others leave it out. In our tests on six compounds, our DFT code and VASP differed by 0.01 eV per atom on average in the coupling's effect on the formation energy.", "The hull is built from a list of measured and predicted phases of these elements, in the same method. Most of those were relaxed by a learned potential and then loosely by DFT, which in a few left the potential's cell as it was.", "A label such as La1 counts that element's sites, in the structure's order.", "Our list of phases has no other structure of this formula, so none was compared.", "Nearly all the compounds of At from which the hull is built are copies of like elements' compounds, so a missing competing phase is likelier than usual.", "Spin–orbit coupling, left out unless a result names it, is strong in At. In our r²SCAN tests it raised four astatides' formation energies by 0.2 eV per At atom, lowered KAtF₄'s by as much, and narrowed the astatides' gaps by up to 0.9 eV.", "Astatine has no stable isotope, so this crystal is radioactive.", "The gap of a halide in r²SCAN+rVV10 is typically 25 to 35% too narrow, by our tests.", "With spin–orbit coupling a gap in r²SCAN+rVV10 is usually too narrow, so it needn't be nearer the real one than the gap without."], "structure": {"cell": {"a": 7.896, "b": 4.532, "c": 8.208, "beta": 117}, "sites": [["La", "1a", 0, 0, 0], ["La", "1b", 0.342, 0.5, 0.6676], ["At", "1a", 0.4178, 0, 0.4026], ["Br", "1a", 0.0633, 0, 0.6292], ["Br", "1a", 0.5783, 0, 0.9394], ["Br", "1b", 0.2718, 0.5, 0.0094], ["Br", "1b", 0.7733, 0.5, 0.7396], ["Br", "1b", 0.9733, 0.5, 0.2477]], "relaxed_in": "r²SCAN+rVV10", "before_relaxation": {"source": "a guess, made by putting other elements into another crystal's structure, with its cell estimated from like compounds, by learned potentials and a fit to DFT's volumes", "space_group": "Pm", "cell": {"a": 8.068, "b": 4.575, "c": 8.258, "beta": 118.26}, "sites": [["La", "1a", 0, 0, 0], ["La", "1b", 0.3436, 0.5, 0.6826], ["At", "1a", 0.4236, 0, 0.4129], ["Br", "1a", 0.0696, 0, 0.6378], ["Br", "1a", 0.5848, 0, 0.9484], ["Br", "1b", 0.2722, 0.5, 0.0185], ["Br", "1b", 0.7717, 0.5, 0.7465], ["Br", "1b", 0.9907, 0.5, 0.2551]]}}, "values": {"formation_energy_eV_per_atom": -2.152, "energy_above_hull_meV_per_atom": 14, "band_gap_eV": 3.04, "gap_is_direct": true, "least_direct_gap_eV": 3.04, "density_g_per_cm3": 5.63, "volume_Å3_per_atom": 32.72, "magnetic_order": "none", "formation_energy_with_spin_orbit_eV_per_atom": -2.125, "band_gap_with_spin_orbit_eV": 2.52, "least_direct_gap_with_spin_orbit_eV": 2.52, "dimensions_of_bonding": 3, "is_polar": true, "nearest_neighbours_Å": {"La–Br": 3.07, "La–At": 3.38}, "neighbours": {"La1": "8 Br at 3.07 to 3.30 Å and 1 At at 3.45 Å", "La2": "7 Br at 3.07 to 3.35 Å and 2 At at 3.38 Å", "At": "3 La (2 at 3.38 and 1 at 3.45 Å)", "Br1 and Br2": "3 La at 3.07 to 3.30 Å", "Br3 and Br4": "3 La at 3.07 to 3.18 Å", "Br5": "3 La (2 at 3.11 and 1 at 3.35 Å)"}, "lowest_mixture_of_other_formulas": [{"formula": "LaBr3", "space_group": "P6_3/m", "share_of_atoms": 0.833, "formation_energy_eV_per_atom": -2.301, "structure_is_from": "the Materials Project"}, {"formula": "LaAt3", "space_group": "Cmcm", "share_of_atoms": 0.167, "formation_energy_eV_per_atom": -1.492, "structure_is_by_analogy": true}], "energy_above_that_mixture_meV_per_atom": 14}, "notes_on_the_results": {"notes": ["Through its 8 Br, La1 shares faces with 2 La, edges with 4 La, and corners with 2 La. Through its 7 Br, La2 shares edges with 6 La, and corners with 2 La. That count leaves out At.", "The formation energy is relative to double hcp La, solid At₂ (a calculated form, as the solid has never been made) and solid Br₂.", "The relaxed crystal is itself among the listed phases, one built by analogy with a form of La₂IBr₅.", "No moments survive from a start with parallel spins.", "The band gap is direct, at Γ."]}, "run_times": {"relaxation_and_ground_state": ["The learned potential PET-MAD, first guess at the structure, which DFT may not use (8 atoms): 11 s on 4 vCPUs (AMD EPYC).", "Our DFT code, r²SCAN+rVV10 single point, 3 runs (8 atoms): from 35 s (24 k-points) to 1.7 min (45 k-points, spin-polarised) on 4 vCPUs (Intel Xeon), summing to 3.5 min.", "Our DFT code, r²SCAN+rVV10 relaxation (8 atoms, 45 k-points, 9 steps): 70 s on 16 vCPUs (Intel Xeon).", "Our DFT code, r²SCAN+rVV10 single point with band energies (8 atoms, 45 k-points, bands at 96 k-points): 11 s on 16 vCPUs (AMD EPYC).", "Our DFT code, r²SCAN+rVV10 single point with band energies (8 atoms, 45 k-points, bands at 5 k-points): 37 s on 4 vCPUs (Intel Xeon).", "Our DFT code, r²SCAN+rVV10+SOC single point with band energies, 2 runs (8 atoms, 24 k-points): 18 s (bands at 13 k-points) and 3.6 min (with a search for the band edges over many further k-points) on 16 vCPUs.", "Together these used 1.7 vCPU-hours."]}}